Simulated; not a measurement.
{"formula": "Cu2In", "space_group": "P6_3/mmc", "property": "optical response and colour of a metal", "method": {"name": "r²SCAN", "program": "dft", "known_error": "In our tests on 21 metals, its reflectance near 633 nm missed the measured one by 4 percentage points in the median, but by 19 to 28 in copper, TiN and AuAl₂, and in an earlier test by 38 in VN."}, "notes": ["The spectrum is that of independent particles, without local fields or spin–orbit coupling. The free electrons' damping isn't calculated, but taken as 0.1 eV. The transitions between bands are smeared by 0.1 eV, and their lifetimes, which would smooth peaks and dips, are left out.", "A reflectance is a flat surface's at normal incidence, and the colour is that of its mirror reflection in daylight. They and ε are means over polarisations. The film is free-standing and has that mean ε, and the sunlight is AM1.5G. The sphere is far smaller than the wavelength, and a value for a range is a mean over photon energy.", "r²SCAN puts the filled d bands of Cu too high, so any transitions from them begin too low, in a true metal by some tenths of an eV.", "The lowest plasmon is taken as the first energy at which ε₁ rises through zero with an ε₂ under 2, or under 5 if that zero is sharp. The strongest peak of energy loss can lie far higher. Over 8 eV ε₁ often grazes zero, so the plasmon can be many eV wide, and another zero could have counted. Its energy hasn't been tested against measurement.", "The remaining notes are on the crystal's structure and ground state.", "A real form can lie above another if it is made at high pressure or temperature. DFT can also misrank two forms, as r²SCAN puts rutile above anatase, and hcp Co above bcc."], "caution": "The crystal's structure or ground state is in some doubt; see the notes after the results.", "values": {"unscreened_plasma_energy_of_free_electrons_eV": 7.61, "least_unscreened_plasma_energy_over_polarisations_eV": 6.76, "polarisation_of_plasmon_and_onset": "across c", "lowest_plasmon_eV": 12.65, "interband_onset_eV": null, "reflectance_percent": {"450 nm": 70, "550 nm": 71, "633 nm": 65, "650 nm": 64}, "permittivity_at_633_nm": {"ε1": -6.2, "ε2": 36}, "interband_ε2": {"0.5 eV": 9.5, "0.75 eV": 6.9, "1 eV": 13, "1.25 eV": 17, "1.5 eV": 21, "2 eV": 35, "3 eV": 11, "5 eV": 6.1}, "plasmonic_quality_−ε1/ε2_at_633_nm": 0.17, "colour_CIELAB": {"L*": 87, "a*": -2, "b*": 0, "C*": 2}, "sunlight_absorbed_by_an_opaque_piece_percent": 29, "daylight_through_a_10_nm_film_percent": 14, "width_of_hyperbolic_range_eV": 0.0, "absorption_of_a_small_sphere_in_water_um2_per_um3": {"400 to 700 nm": 11, "700 to 1350 nm": 4.9}, "mean_interband_ε2_from_800_to_2500_nm": 13}, "structure": {"cell": {"a": 4.405, "c": 5.31}, "sites": [["Cu", "2a", 0, 0, 0], ["Cu", "2c", "1/3", "2/3", 0.25], ["In", "2d", "1/3", "2/3", 0.75]], "relaxed_in": "r²SCAN", "starting_structure": "a calculated one from the Materials Project"}, "ground_state": {"method": "r²SCAN", "program": "dft", "energy_above_hull_meV_per_atom": 104, "magnetic_order": "none"}, "notes_on_the_results": {"notes": ["The free electrons' plasma energy is 7.61 eV (8.0 across c and 6.8 along c). The plasmon is given for light polarised across c, where the crystal conducts best. With the transitions between bands, the lowest plasmon lies at 12.65 eV, where that polarisation's ε₁ rises through zero and ε₂, with the free electrons' part, is 0.70.", "Up to 8 eV, the mean ε₂ of the transitions between bands has a local peak of 35 at 2.0 eV. For light polarised across c, the ε₂ of the transitions between bands is already over 1 at 0.3 eV, the lowest energy that is looked at, so no onset is given. A clear window, in which it stays under 1 just above the plasmon, is looked for only where the plasmon lies under 5 eV.", "At 633 nm, depending on the polarisation, it reflects 63% across c and 69% along c, a contrast of 5 points by the unrounded values.", "Between 0.5 and 5 eV, a small sphere of it in water absorbs with its most prominent peak at 1.47 eV, where its cross-section for each volume is 8.1 μm² per μm³ and ε is −5.6 + 16i for the polarisation that absorbs most. By 5 eV that cross-section has risen further, to 87. The sphere's plasmon needs ε₁ near −3.5 and a small ε₂.", "From 1.16 eV to 1.86 eV, ε₁ is negative for one polarisation and positive for another. But to count as hyperbolic it has to be larger in size than ε₂ in both, and no such range is 0.05 eV wide. Within that stretch it comes nearest at 1.52 eV, where ε is −2.7 + 18i across c and 5.1 + 34i along c.", "The remaining notes are on the crystal's structure and ground state.", "Another structure of this formula, one from Alexandria in space group Fd-3m, lies 102 meV per atom below the crystal."]}, "run_times": {"this_property": ["r²SCAN single point with independent-particle optics (6 atoms, 800 k-points, 28 empty bands): 26 min on 4 vCPUs (AMD EPYC)."]}}